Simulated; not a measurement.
{"material": "amorphous Ti₀.₈Zr₀.₂O₂ on GaN", "family": "amorphous insulators on GaN and silicon carbide", "design": {"channel": "GaN", "host": "Ti", "guest": "Zr", "share": 0.2, "nitrogen": 0}, "what": "band alignment of amorphous Ti₀.₈Zr₀.₂O₂ on GaN(0001)", "method": "The line-up is the mean of 10 stacks in r²SCAN, and the insulator's edges are the median of 6 vibrating cells in dielectric-dependent PBE0. All were quenched with the learned potential PET-MAD. The channel's edges are HSE06's, with spin–orbit coupling. The code is our DFT code, but for the channel's lattice and spin–orbit shift and the permittivity, which are VASP's. The interfaces are abrupt, with no interlayer. A stack has a gap if r²SCAN gives it over 0.3 eV at its one k-point. The others are averaged in, and the barriers are unsound if they are the majority. VASP is version 6.6.1, in our patched build r9 for the channel, and our patched build r10 for the permittivity. Stacks and cells of the glass are tested by their structures, with limits of our own, and those that fail are left out of the means. A stack fails if no chain of bonds leads through its insulator, if it holds a molecule of N₂, or if it partly crystallised. A cell of the glass fails for either of the last two reasons, and also counts as partly crystallised if neighbouring cations' bond-order vectors q₆ overlap by over 0.5 on average. One with a bond between two anions is also run in r²SCAN on 2×2×2 k-points, and fails unless it has a gap of at least 0.5 eV there. Any that fail several tests are counted under only one. The method's own check against measurements was made without these tests. In 4 of the 6 cells of the glass that count, the conduction edge passes over a different number of empty levels in the snapshot than at rest, so its shift with the vibrations is partly a change of level. PET-MAD gives forces in two ways, as the gradient of its energy and by a quicker direct prediction, which needn't agree with it. The glass alone was quenched with the gradient. The stacks, and the glasses in the method's own check against measurements, were quenched with the direct forces. On average, the middles of the stacks' films are 92% as dense as the glass. The optical permittivity is from r²SCAN in VASP.", "check_against_measurements": {"summary": "Barriers for holes were compared with 18 photoemission values from three groups, mostly of simple oxides on GaN. A change of insulator within one group's values was 0.63 eV off, against 1.03 eV for predicting no change, but among the metal oxides alone it was hardly better than predicting no change. Barriers for electrons failed the same check (1.6 eV off, no better than no change), and oxynitrides, the interface's own dipole and the other properties are unchecked.", "properties": {"barrier for holes": {"bar": "missed, with an error in a change of 0.63 eV, where 0.5 was allowed and predicting no change gives 1.03", "least_change_taken_as_resolved": "0.65 eV"}}, "failed": {"barrier for electrons": "an error in a change of 1.63 eV, against a bar of 0.50 and 1.60 for predicting no change"}}, "known_limit": "Against 12 measured cases on GaN and SiC, ten of this method's conduction edges were within about 0.8 eV, as often high as low. MgO's was about 3 eV too low, and that of an oxide of Al and Ti 1.5 eV too high. So a change in the barrier for electrons between insulators was no better than predicting none.", "caveats": ["By our own rule, a cell is partly crystallised if its cations' strongest Bragg peak is over half a perfect crystal's. Glassy ones have 0.15 to 0.4 of it, and some lie between.", "The hybrid's gaps of these glasses can miss those of real films by about 2 eV either way. Silica's is 9.9 eV against a measured 8.9 (Afanas'ev and Stesmans, 2000), and MgO's barriers on GaN are 2.3 eV for holes and 0.1 for electrons, against a measured 1.2 and 2.8 (Supardan and colleagues, 2019)."], "against_photoemission": "This very pair wasn't compared. In the check's TiO₂ on GaN, the insulator's conduction edge over the channel's valence edge is 0.53 eV above one group's measured value, and the barrier for holes is 0.34 eV above one group's measured value. This design may miss by another amount.", "percent_of_stacks_with_a_gap": 100.0, "channel_gap_ev": 3.154, "values": {"electron_barrier_ev": 0.797, "hole_barrier_ev": 0.92, "insulator_gap_ev": 4.871, "density_g_cm3": 3.674, "optical_permittivity": 4.59}, "standard_errors_of_sampling": {"electron_barrier_ev": 0.058, "hole_barrier_ev": 0.081, "insulator_gap_ev": 0.068, "density_g_cm3": 0.06, "optical_permittivity": 0.087}, "tests_of_the_structures": {"stacks": {"calculated": 10, "passed": 10}, "cells_of_the_glass": {"calculated": 6, "passed": 6}}, "definitions": "The barrier for holes is the channel's valence edge less the insulator's, and that for electrons is the insulator's conduction edge less the channel's. By our own rule, the glass's valence edge passes over one filled level for every 20 anions, which in oxides usually puts it 0.2 to 0.7 eV under the highest, and with nitrogen can put it further. Its conduction edge passes over up to as many empty levels that are spread over fewer than ten atoms.", "run_times": ["r²SCAN and HSE06 on the channel's crystal in our DFT code (4 atoms): 11 s on 16 vCPUs (Intel Xeon).", "melt and quench of the insulator on the channel with PET-MAD, 10 runs (282 atoms): 543 to 1,715 s each on 16 vCPUs (AMD EPYC, Intel Xeon).", "r²SCAN relaxation of the stack in our DFT code, 10 runs (372 atoms): 385 to 1,401 s each on 16 vCPUs (Intel Xeon).", "melt, quench and vibrations of the glass with PET-MAD, on its energy's gradient, 6 runs (105 atoms): 2,030 to 4,147 s each on 4 vCPUs (AMD EPYC, Intel Xeon).", "r²SCAN relaxation of the glass in our DFT code, 6 runs (105 atoms): 152 to 513 s each on 16 vCPUs (AMD EPYC, Intel Xeon).", "levels of the glass in our DFT code, once with HSE06 and twice with dielectric-dependent PBE0, 6 runs (105 atoms): 256 to 334 s each on 16 vCPUs (AMD EPYC)."]}